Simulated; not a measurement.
{"material": "amorphous Sr₀.₆Ti₀.₄O₁.₄ on GaN", "family": "amorphous insulators on GaN and silicon carbide", "design": {"channel": "GaN", "host": "Sr", "guest": "Ti", "share": 0.4, "nitrogen": 0}, "what": "one periodic stack of amorphous Sr₀.₆Ti₀.₄O₁.₄ and GaN(0001), with two interfaces", "formula": "Ga120Sr27Ti18H18N120O72", "method": "Quenched from the melt with the learned potential PET-MAD, and partly relaxed in r²SCAN with the channel's inner planes held. The barriers use this stack's line-up, HSE06 edges for the channel, and dielectric-dependent PBE0 edges for the vibrating glass. The channel is two mirrored halves, whose backs are capped with hydrogen and face each other across a gap.", "check_against_measurements": {"summary": "Barriers for holes were compared with 18 photoemission values from three groups, mostly of simple oxides on GaN. A change of insulator within one group's values was 0.63 eV off, against 1.03 eV for predicting no change, but among the metal oxides alone it was hardly better than predicting no change. Barriers for electrons failed the same check (1.6 eV off, no better than no change), and oxynitrides, the interface's own dipole and the other properties are unchecked.", "properties": {"barrier for holes": {"bar": "missed, with an error in a change of 0.63 eV, where 0.5 was allowed and predicting no change gives 1.03", "least_change_taken_as_resolved": "0.65 eV"}}, "failed": {"barrier for electrons": "an error in a change of 1.63 eV, against a bar of 0.50 and 1.60 for predicting no change"}}, "known_limit": "Against 12 measured cases on GaN and SiC, ten of this method's conduction edges were within about 0.8 eV, as often high as low. MgO's was about 3 eV too low, and that of an oxide of Al and Ti 1.5 eV too high. So a change in the barrier for electrons between insulators was no better than predicting none.", "caveats": ["By our own rule, a cell is partly crystallised if its cations' strongest Bragg peak is over half a perfect crystal's. Glassy ones have 0.15 to 0.4 of it, and some lie between.", "The hybrid's gaps of these glasses can miss those of real films by about 2 eV either way. Silica's is 9.9 eV against a measured 8.9 (Afanas'ev and Stesmans, 2000), and MgO's barriers on GaN are 2.3 eV for holes and 0.1 for electrons, against a measured 1.2 and 2.8 (Supardan and colleagues, 2019)."], "quench_ps": 13.8, "partly_crystallised": false, "strongest_bragg_peak_of_the_cations": 0.312, "barriers_ev": {"electrons": 1.435, "holes": 1.247}, "r2scan_gap_at_one_k_point_ev": 2.131, "largest_force_left_ev_angstrom": 0.142, "structure_from_learned_potential": {"lattice_angstrom": [[9.567, 5.524, 0.0], [-9.567, 5.524, 0.0], [0.0, 0.0, 48.517]], "sites_fractional": [["Ga", 0.9901, 0.4883, 0.5798], ["Ga", 0.1698, 0.8247, 0.5814], ["Ga", 0.0002, 0.9958, 0.5697], ["Ga", 0.1638, 0.331, 0.5812], ["Ga", 0.3313, 0.6661, 0.5685], ["Ga", 0.3272, 0.1575, 0.5808], ["Ga", 0.5001, 0.5063, 0.5805], ["Ga", 0.667, 0.8318, 0.5779], ["Ga", 0.5029, 0.0001, 0.5769], ["Ga", 0.6641, 0.3341, 0.5805], ["Ga", 0.8331, 0.6669, 0.5814], ["Ga", 0.8318, 0.165, 0.5793], ["N", 0.1582, 0.6563, 0.5644], ["N", 0.3313, 0.9941, 0.5655], ["N", 0.1667, 0.1667, 0.5652], ["N", 0.3301, 0.4963, 0.565], ["N", 0.5012, 0.8312, 0.5632], ["N", 0.4947, 0.3321, 0.5676], ["N", 0.6681, 0.6664, 0.5653], ["N", 0.8342, 0.0008, 0.5641], ["N", 0.6691, 0.1703, 0.565], ["N", 0.83, 0.4999, 0.5659], ["N", 0.0046, 0.8298, 0.5657], ["N", 0.9991, 0.3281, 0.5653], ["Ga", 0.1625, 0.6652, 0.524], ["Ga", 0.3325, 0.9993, 0.5255], ["Ga", 0.1694, 0.1693, 0.5245], ["Ga", 0.3332, 0.4966, 0.5243], ["Ga", 0.5023, 0.8353, 0.5232], ["Ga", 0.4999, 0.3331, 0.5264], ["Ga", 0.6671, 0.666, 0.5254], ["Ga", 0.8319, 0.001, 0.5238], ["Ga", 0.6678, 0.1686, 0.5251], ["Ga", 0.8323, 0.4996, 0.5258], ["Ga", 0.0002, 0.8297, 0.5246], ["Ga", 0.0002, 0.3329, 0.5255], ["N", 0.0, 0.5, 0.5116], ["N", 0.1667, 0.8333, 0.5116], ["N", 0.0, 0.0, 0.5116], ["N", 0.1667, 0.3333, 0.5116], ["N", 0.3333, 0.6667, 0.5116], ["N", 0.3333, 0.1667, 0.5116], ["N", 0.5, 0.5, 0.5116], ["N", 0.6667, 0.8333, 0.5116], ["N", 0.5, 0.0, 0.5116], ["N", 0.6667, 0.3333, 0.5116], ["N", 0.8333, 0.6667, 0.5116], ["N", 0.8333, 0.1667, 0.5116], ["Ga", 0.0, 0.5, 0.4712], ["Ga", 0.1667, 0.8333, 0.4712], ["Ga", 0.0, 0.0, 0.4712], ["Ga", 0.1667, 0.3333, 0.4712], ["Ga", 0.3333, 0.6667, 0.4712], ["Ga", 0.3333, 0.1667, 0.4712], ["Ga", 0.5, 0.5, 0.4712], ["Ga", 0.6667, 0.8333, 0.4712], ["Ga", 0.5, 0.0, 0.4712], ["Ga", 0.6667, 0.3333, 0.4712], ["Ga", 0.8333, 0.6667, 0.4712], ["Ga", 0.8333, 0.1667, 0.4712], ["N", 0.1667, 0.6667, 0.458], ["N", 0.3333, 1.0, 0.458], ["N", 0.1667, 0.1667, 0.458], ["N", 0.3333, 0.5, 0.458], ["N", 0.5, 0.8333, 0.458], ["N", 0.5, 0.3333, 0.458], ["N", 0.6667, 0.6667, 0.458], ["N", 0.8333, 1.0, 0.458], ["N", 0.6667, 0.1667, 0.458], ["N", 0.8333, 0.5, 0.458], ["N", 0.0, 0.8333, 0.458], ["N", 1.0, 0.3333, 0.458], ["Ga", 0.1667, 0.6667, 0.4177], ["Ga", 0.3333, 1.0, 0.4177], ["Ga", 0.1667, 0.1667, 0.4177], ["Ga", 0.3333, 0.5, 0.4177], ["Ga", 0.5, 0.8333, 0.4177], ["Ga", 0.5, 0.3333, 0.4177], ["Ga", 0.6667, 0.6667, 0.4177], ["Ga", 0.8333, 1.0, 0.4177], ["Ga", 0.6667, 0.1667, 0.4177], ["Ga", 0.8333, 0.5, 0.4177], ["Ga", 0.0, 0.8333, 0.4177], ["Ga", 1.0, 0.3333, 0.4177], ["N", 0.0, 0.5, 0.4045], ["N", 0.1667, 0.8333, 0.4045], ["N", 0.0, 0.0, 0.4045], ["N", 0.1667, 0.3333, 0.4045], ["N", 0.3333, 0.6667, 0.4045], ["N", 0.3333, 0.1667, 0.4045], ["N", 0.5, 0.5, 0.4045], ["N", 0.6667, 0.8333, 0.4045], ["N", 0.5, 0.0, 0.4045], ["N", 0.6667, 0.3333, 0.4045], ["N", 0.8333, 0.6667, 0.4045], ["N", 0.8333, 0.1667, 0.4045], ["Ga", 0.0, 0.5, 0.3642], ["Ga", 0.1667, 0.8333, 0.3642], ["Ga", 0.0, 0.0, 0.3642], ["Ga", 0.1667, 0.3333, 0.3642], ["Ga", 0.3333, 0.6667, 0.3642], ["Ga", 0.3333, 0.1667, 0.3642], ["Ga", 0.5, 0.5, 0.3642], ["Ga", 0.6667, 0.8333, 0.3642], ["Ga", 0.5, 0.0, 0.3642], ["Ga", 0.6667, 0.3333, 0.3642], ["Ga", 0.8333, 0.6667, 0.3642], ["Ga", 0.8333, 0.1667, 0.3642], ["N", 0.1667, 0.6667, 0.351], ["N", 0.3333, 1.0, 0.351], ["N", 0.1667, 0.1667, 0.351], ["N", 0.3333, 0.5, 0.351], ["N", 0.5, 0.8333, 0.351], ["N", 0.5, 0.3333, 0.351], ["N", 0.6667, 0.6667, 0.351], ["N", 0.8333, 1.0, 0.351], ["N", 0.6667, 0.1667, 0.351], ["N", 0.8333, 0.5, 0.351], ["N", 0.0, 0.8333, 0.351], ["N", 1.0, 0.3333, 0.351], ["H", 0.3333, 1.0, 0.33], ["H", 0.1667, 0.1667, 0.33], ["H", 0.3333, 0.5, 0.33], ["H", 0.5, 0.8333, 0.33], ["H", 0.6667, 0.6667, 0.33], ["H", 0.6667, 0.1667, 0.33], ["H", 0.8333, 0.5, 0.33], ["H", 0.0, 0.8333, 0.33], ["H", 1.0, 0.3333, 0.33], ["Ga", 0.0012, 0.5015, 0.0013], ["Ga", 0.1689, 0.8296, 0.998], ["Ga", 0.9969, 0.9947, 0.9983], ["Ga", 0.1621, 0.3319, 0.0001], ["Ga", 0.3288, 0.6597, 0.0003], ["Ga", 0.3287, 0.1691, 0.9984], ["Ga", 0.5053, 0.5006, 0.9979], ["Ga", 0.6658, 0.8352, 0.9984], ["Ga", 0.4979, 0.004, 0.0029], ["Ga", 0.6587, 0.327, 0.0001], ["Ga", 0.8356, 0.673, 0.0097], ["Ga", 0.8319, 0.1676, 0.998], ["N", 0.1672, 0.6648, 0.0139], ["N", 0.3287, 0.0024, 0.0129], ["N", 0.1602, 0.164, 0.0127], ["N", 0.3348, 0.4964, 0.0124], ["N", 0.4971, 0.8311, 0.0128], ["N", 0.495, 0.3318, 0.0133], ["N", 0.667, 0.6723, 0.014], ["N", 0.831, 0.0005, 0.0119], ["N", 0.6689, 0.1667, 0.014], ["N", 0.8311, 0.5007, 0.0132], ["N", 0.0067, 0.8348, 0.0145], ["N", 0.9962, 0.3323, 0.0134], ["Ga", 0.1673, 0.6671, 0.0536], ["Ga", 0.3321, 0.0008, 0.0531], ["Ga", 0.1661, 0.1664, 0.0529], ["Ga", 0.3335, 0.4992, 0.0529], ["Ga", 0.4998, 0.8327, 0.0532], ["Ga", 0.4986, 0.3328, 0.0531], ["Ga", 0.6637, 0.6673, 0.0544], ["Ga", 0.8331, 0.0003, 0.0525], ["Ga", 0.668, 0.1668, 0.0537], ["Ga", 0.833, 0.4976, 0.0543], ["Ga", 0.0041, 0.8367, 0.0545], ["Ga", 0.9994, 0.3322, 0.0534], ["N", 0.0, 0.5, 0.0667], ["N", 0.1667, 0.8333, 0.0667], ["N", 0.0, 0.0, 0.0667], ["N", 0.1667, 0.3333, 0.0667], ["N", 0.3333, 0.6667, 0.0667], ["N", 0.3333, 0.1667, 0.0667], ["N", 0.5, 0.5, 0.0667], ["N", 0.6667, 0.8333, 0.0667], ["N", 0.5, 0.0, 0.0667], ["N", 0.6667, 0.3333, 0.0667], ["N", 0.8333, 0.6667, 0.0667], ["N", 0.8333, 0.1667, 0.0667], ["Ga", 0.0, 0.5, 0.1071], ["Ga", 0.1667, 0.8333, 0.1071], ["Ga", 0.0, 0.0, 0.1071], ["Ga", 0.1667, 0.3333, 0.1071], ["Ga", 0.3333, 0.6667, 0.1071], ["Ga", 0.3333, 0.1667, 0.1071], ["Ga", 0.5, 0.5, 0.1071], ["Ga", 0.6667, 0.8333, 0.1071], ["Ga", 0.5, 0.0, 0.1071], ["Ga", 0.6667, 0.3333, 0.1071], ["Ga", 0.8333, 0.6667, 0.1071], ["Ga", 0.8333, 0.1667, 0.1071], ["N", 0.1667, 0.6667, 0.1203], ["N", 0.3333, 1.0, 0.1203], ["N", 0.1667, 0.1667, 0.1203], ["N", 0.3333, 0.5, 0.1203], ["N", 0.5, 0.8333, 0.1203], ["N", 0.5, 0.3333, 0.1203], ["N", 0.6667, 0.6667, 0.1203], ["N", 0.8333, 1.0, 0.1203], ["N", 0.6667, 0.1667, 0.1203], ["N", 0.8333, 0.5, 0.1203], ["N", 0.0, 0.8333, 0.1203], ["N", 1.0, 0.3333, 0.1203], ["Ga", 0.1667, 0.6667, 0.1606], ["Ga", 0.3333, 1.0, 0.1606], ["Ga", 0.1667, 0.1667, 0.1606], ["Ga", 0.3333, 0.5, 0.1606], ["Ga", 0.5, 0.8333, 0.1606], ["Ga", 0.5, 0.3333, 0.1606], ["Ga", 0.6667, 0.6667, 0.1606], ["Ga", 0.8333, 1.0, 0.1606], ["Ga", 0.6667, 0.1667, 0.1606], ["Ga", 0.8333, 0.5, 0.1606], ["Ga", 0.0, 0.8333, 0.1606], ["Ga", 1.0, 0.3333, 0.1606], ["N", 0.0, 0.5, 0.1738], ["N", 0.1667, 0.8333, 0.1738], ["N", 0.0, 0.0, 0.1738], ["N", 0.1667, 0.3333, 0.1738], ["N", 0.3333, 0.6667, 0.1738], ["N", 0.3333, 0.1667, 0.1738], ["N", 0.5, 0.5, 0.1738], ["N", 0.6667, 0.8333, 0.1738], ["N", 0.5, 0.0, 0.1738], ["N", 0.6667, 0.3333, 0.1738], ["N", 0.8333, 0.6667, 0.1738], ["N", 0.8333, 0.1667, 0.1738], ["Ga", 0.0, 0.5, 0.2141], ["Ga", 0.1667, 0.8333, 0.2141], ["Ga", 0.0, 0.0, 0.2141], ["Ga", 0.1667, 0.3333, 0.2141], ["Ga", 0.3333, 0.6667, 0.2141], ["Ga", 0.3333, 0.1667, 0.2141], ["Ga", 0.5, 0.5, 0.2141], ["Ga", 0.6667, 0.8333, 0.2141], ["Ga", 0.5, 0.0, 0.2141], ["Ga", 0.6667, 0.3333, 0.2141], ["Ga", 0.8333, 0.6667, 0.2141], ["Ga", 0.8333, 0.1667, 0.2141], ["N", 0.1667, 0.6667, 0.2273], ["N", 0.3333, 1.0, 0.2273], ["N", 0.1667, 0.1667, 0.2273], ["N", 0.3333, 0.5, 0.2273], ["N", 0.5, 0.8333, 0.2273], ["N", 0.5, 0.3333, 0.2273], ["N", 0.6667, 0.6667, 0.2273], ["N", 0.8333, 1.0, 0.2273], ["N", 0.6667, 0.1667, 0.2273], ["N", 0.8333, 0.5, 0.2273], ["N", 0.0, 0.8333, 0.2273], ["N", 1.0, 0.3333, 0.2273], ["H", 0.3333, 1.0, 0.2483], ["H", 0.1667, 0.1667, 0.2483], ["H", 0.3333, 0.5, 0.2483], ["H", 0.5, 0.8333, 0.2483], ["H", 0.6667, 0.6667, 0.2483], ["H", 0.6667, 0.1667, 0.2483], ["H", 0.8333, 0.5, 0.2483], ["H", 0.0, 0.8333, 0.2483], ["H", 1.0, 0.3333, 0.2483], ["O", 0.9555, 0.4447, 0.6166], ["Ti", 0.7389, 0.5925, 0.7112], ["O", 0.8921, 0.048, 0.852], ["O", 0.1843, 0.7773, 0.6166], ["O", 0.9158, 0.5549, 0.8726], ["O", 0.7249, 0.1259, 0.8242], ["O", 0.829, 0.158, 0.6182], ["Sr", 0.095, 0.6024, 0.8384], ["O", 0.1831, 0.6484, 0.6814], ["Sr", 0.4407, 0.3364, 0.6418], ["O", 0.2228, 0.0166, 0.6811], ["O", 0.6404, 0.8408, 0.9592], ["Sr", 0.4775, 0.3105, 0.8762], ["O", 0.5059, 0.8058, 0.7699], ["O", 0.8476, 0.1809, 0.9589], ["O", 0.0017, 0.3907, 0.7484], ["O", 0.4191, 0.4229, 0.7897], ["Sr", 0.7859, 0.5483, 0.9476], ["O", 0.0536, 0.1624, 0.6887], ["Sr", 0.9934, 0.8409, 0.7719], ["Ti", 0.8633, 0.367, 0.8821], ["O", 0.5771, 0.4276, 0.6915], ["Ti", 0.8299, 0.6523, 0.8852], ["Sr", 0.5043, 0.6025, 0.9234], ["O", 0.6331, 0.4869, 0.8372], ["Sr", 0.2877, 0.5771, 0.6353], ["Ti", 0.9709, 0.3549, 0.9411], ["O", 0.2578, 0.0485, 0.791], ["Ti", 0.4755, 0.8417, 0.9513], ["O", 0.005, 0.5009, 0.963], ["O", 0.5441, 0.0802, 0.777], ["Sr", 0.6186, 0.2698, 0.8112], ["O", 0.0599, 0.8978, 0.8319], ["O", 0.3011, 0.1817, 0.9605], ["O", 0.4486, 0.8422, 0.9154], ["O", 0.3373, 0.4616, 0.6747], ["O", 0.6642, 0.3321, 0.6193], ["O", 0.6422, 0.1267, 0.6574], ["O", 0.1717, 0.3315, 0.6185], ["O", 0.0399, 0.6614, 0.755], ["Ti", 0.3507, 0.4642, 0.8197], ["Ti", 0.513, 0.9549, 0.7509], ["Sr", 0.3502, 0.967, 0.6429], ["O", 0.097, 0.1356, 0.9181], ["Ti", 0.2319, 0.2696, 0.9386], ["O", 0.3414, 0.6661, 0.9616], ["Ti", 0.6651, 0.6577, 0.8342], ["O", 0.8429, 0.3907, 0.9205], ["Sr", 0.8241, 0.9488, 0.7103], ["O", 0.0803, 0.0041, 0.7325], ["O", 0.1461, 0.3404, 0.9617], ["O", 0.527, 0.9873, 0.6127], ["O", 0.4945, 0.6496, 0.83], ["O", 0.8491, 0.6905, 0.618], ["Sr", 0.5126, 0.8956, 0.8158], ["Sr", 0.6865, 0.7033, 0.6473], ["O", 0.0886, 0.4217, 0.9117], ["O", 0.4911, 0.5381, 0.6172], ["Sr", 0.5757, 0.6395, 0.7631], ["Sr", 0.1038, 0.2642, 0.8769], ["O", 0.173, 0.806, 0.9616], ["Sr", 0.1683, 0.6665, 0.923], ["O", 0.6981, 0.8687, 0.6139], ["Ti", 0.7899, 0.2886, 0.6366], ["O", 0.4951, 0.0016, 0.965], ["O", 0.488, 0.8105, 0.6536], ["O", 0.8522, 0.4278, 0.792], ["O", 0.6685, 0.5339, 0.9021], ["Sr", 0.1229, 0.7944, 0.7097], ["O", 0.9917, 0.0627, 0.7975], ["Ti", 0.2448, 0.951, 0.82], ["O", 0.3448, 0.3721, 0.9108], ["Ti", 0.7495, 0.0998, 0.8603], ["O", 0.3062, 0.3374, 0.8462], ["O", 0.78, 0.7815, 0.8066], ["O", 0.7694, 0.4533, 0.7307], ["Ti", 0.9055, 0.4793, 0.7565], ["O", 0.3416, 0.5242, 0.7311], ["O", 0.3254, 0.2698, 0.7198], ["Sr", 0.0074, 0.1071, 0.6391], ["O", 0.2434, 0.7838, 0.8753], ["O", 0.4008, 0.0378, 0.8434], ["O", 0.8336, 0.1697, 0.8958], ["O", 0.9712, 0.9427, 0.963], ["O", 0.9374, 0.7537, 0.9126], ["Sr", 0.2309, 0.2177, 0.7674], ["O", 0.7807, 0.7604, 0.8624], ["Sr", 0.4276, 0.7503, 0.6996], ["Ti", 0.9244, 0.9464, 0.8261], ["O", 0.8681, 0.3721, 0.6695], ["O", 0.2984, 0.1271, 0.6176], ["O", 0.7995, 0.7173, 0.741], ["Ti", 0.1759, 0.1159, 0.7034], ["O", 0.6598, 0.3227, 0.9638], ["Sr", 0.1589, 0.9599, 0.9315], ["O", 0.3413, 0.858, 0.7341], ["O", 0.3957, 0.0657, 0.901], ["O", 0.2471, 0.7966, 0.8083], ["O", 0.6873, 0.2577, 0.8697], ["O", 0.6421, 0.0132, 0.7231], ["Sr", 0.6226, 0.1694, 0.929], ["O", 0.1974, 0.4745, 0.8086], ["O", 0.5603, 0.5334, 0.9627], ["O", 0.5928, 0.649, 0.7087], ["O", 0.8674, 0.69, 0.6862], ["O", 0.9653, 0.3512, 0.8534], ["Sr", 0.6634, 0.2415, 0.7007], ["Ti", 0.4041, 0.9421, 0.8785], ["Sr", 0.0863, 0.409, 0.6979], ["O", 0.5785, 0.9501, 0.8668], ["Sr", 0.986, 0.6285, 0.6468], ["O", 0.7769, 0.9527, 0.6637], ["Ti", 0.4232, 0.459, 0.7051], ["Sr", 0.8512, 0.9912, 0.9297], ["Ti", 0.6431, 0.964, 0.6398], ["Sr", 0.9479, 0.2699, 0.802], ["Sr", 0.2436, 0.6353, 0.7653]]}, "structure_after_r2scan": {"lattice_angstrom": [[9.567, 5.524, 0.0], [-9.567, 5.524, 0.0], [0.0, 0.0, 48.517]], "sites_fractional": [["Ga", 0.9921, 0.4898, 0.5795], ["Ga", 0.1717, 0.8267, 0.5813], ["Ga", 0.0012, 0.9967, 0.5701], ["Ga", 0.1661, 0.3336, 0.5811], ["Ga", 0.333, 0.6673, 0.5688], ["Ga", 0.3304, 0.1596, 0.5812], ["Ga", 0.5032, 0.5069, 0.5807], ["Ga", 0.67, 0.8331, 0.5778], ["Ga", 0.5052, 0.0003, 0.5774], ["Ga", 0.6669, 0.3345, 0.5804], ["Ga", 0.8352, 0.6669, 0.5815], ["Ga", 0.8347, 0.1664, 0.579], ["N", 0.1602, 0.6579, 0.5645], ["N", 0.3342, 0.996, 0.5657], ["N", 0.1685, 0.1676, 0.5655], ["N", 0.3333, 0.4983, 0.5651], ["N", 0.5033, 0.8318, 0.5634], ["N", 0.4976, 0.3331, 0.5675], ["N", 0.6704, 0.6673, 0.5653], ["N", 0.8358, 0.0021, 0.5639], ["N", 0.671, 0.1706, 0.5651], ["N", 0.8316, 0.5003, 0.5657], ["N", 0.0058, 0.8309, 0.5657], ["N", 0.001, 0.3297, 0.5651], ["Ga", 0.1627, 0.6653, 0.5242], ["Ga", 0.333, 0.9996, 0.5258], ["Ga", 0.1695, 0.1694, 0.5248], ["Ga", 0.3336, 0.497, 0.5245], ["Ga", 0.5025, 0.8355, 0.5235], ["Ga", 0.5003, 0.3333, 0.5265], ["Ga", 0.6674, 0.666, 0.5256], ["Ga", 0.8322, 0.0012, 0.5238], ["Ga", 0.6679, 0.1687, 0.5253], ["Ga", 0.8323, 0.4997, 0.5258], ["Ga", 0.0003, 0.8299, 0.5249], ["Ga", 0.0003, 0.3331, 0.5255], ["N", 0.0, 0.5, 0.5116], ["N", 0.1667, 0.8333, 0.5116], ["N", 0.0, 0.0, 0.5116], ["N", 0.1667, 0.3333, 0.5116], ["N", 0.3333, 0.6667, 0.5116], ["N", 0.3333, 0.1667, 0.5116], ["N", 0.5, 0.5, 0.5116], ["N", 0.6667, 0.8333, 0.5116], ["N", 0.5, 0.0, 0.5116], ["N", 0.6667, 0.3333, 0.5116], ["N", 0.8333, 0.6667, 0.5116], ["N", 0.8333, 0.1667, 0.5116], ["Ga", 0.0, 0.5, 0.4712], ["Ga", 0.1667, 0.8333, 0.4712], ["Ga", 0.0, 0.0, 0.4712], ["Ga", 0.1667, 0.3333, 0.4712], ["Ga", 0.3333, 0.6667, 0.4712], ["Ga", 0.3333, 0.1667, 0.4712], ["Ga", 0.5, 0.5, 0.4712], ["Ga", 0.6667, 0.8333, 0.4712], ["Ga", 0.5, 0.0, 0.4712], ["Ga", 0.6667, 0.3333, 0.4712], ["Ga", 0.8333, 0.6667, 0.4712], ["Ga", 0.8333, 0.1667, 0.4712], ["N", 0.1667, 0.6667, 0.458], ["N", 0.3333, 1.0, 0.458], ["N", 0.1667, 0.1667, 0.458], ["N", 0.3333, 0.5, 0.458], ["N", 0.5, 0.8333, 0.458], ["N", 0.5, 0.3333, 0.458], ["N", 0.6667, 0.6667, 0.458], ["N", 0.8333, 1.0, 0.458], ["N", 0.6667, 0.1667, 0.458], ["N", 0.8333, 0.5, 0.458], ["N", 0.0, 0.8333, 0.458], ["N", 1.0, 0.3333, 0.458], ["Ga", 0.1667, 0.6667, 0.4177], ["Ga", 0.3333, 1.0, 0.4177], ["Ga", 0.1667, 0.1667, 0.4177], ["Ga", 0.3333, 0.5, 0.4177], ["Ga", 0.5, 0.8333, 0.4177], ["Ga", 0.5, 0.3333, 0.4177], ["Ga", 0.6667, 0.6667, 0.4177], ["Ga", 0.8333, 1.0, 0.4177], ["Ga", 0.6667, 0.1667, 0.4177], ["Ga", 0.8333, 0.5, 0.4177], ["Ga", 0.0, 0.8333, 0.4177], ["Ga", 1.0, 0.3333, 0.4177], ["N", 0.0, 0.5, 0.4045], ["N", 0.1667, 0.8333, 0.4045], ["N", 0.0, 0.0, 0.4045], ["N", 0.1667, 0.3333, 0.4045], ["N", 0.3333, 0.6667, 0.4045], ["N", 0.3333, 0.1667, 0.4045], ["N", 0.5, 0.5, 0.4045], ["N", 0.6667, 0.8333, 0.4045], ["N", 0.5, 0.0, 0.4045], ["N", 0.6667, 0.3333, 0.4045], ["N", 0.8333, 0.6667, 0.4045], ["N", 0.8333, 0.1667, 0.4045], ["Ga", 0.0, 0.5, 0.3642], ["Ga", 0.1667, 0.8333, 0.3642], ["Ga", 0.0, 0.0, 0.3642], ["Ga", 0.1667, 0.3333, 0.3642], ["Ga", 0.3333, 0.6667, 0.3642], ["Ga", 0.3333, 0.1667, 0.3642], ["Ga", 0.5, 0.5, 0.3642], ["Ga", 0.6667, 0.8333, 0.3642], ["Ga", 0.5, 0.0, 0.3642], ["Ga", 0.6667, 0.3333, 0.3642], ["Ga", 0.8333, 0.6667, 0.3642], ["Ga", 0.8333, 0.1667, 0.3642], ["N", 0.1667, 0.6667, 0.351], ["N", 0.3333, 1.0, 0.351], ["N", 0.1667, 0.1667, 0.351], ["N", 0.3333, 0.5, 0.351], ["N", 0.5, 0.8333, 0.351], ["N", 0.5, 0.3333, 0.351], ["N", 0.6667, 0.6667, 0.351], ["N", 0.8333, 1.0, 0.351], ["N", 0.6667, 0.1667, 0.351], ["N", 0.8333, 0.5, 0.351], ["N", 0.0, 0.8333, 0.351], ["N", 1.0, 0.3333, 0.351], ["H", 0.3333, 1.0, 0.33], ["H", 0.1667, 0.1667, 0.33], ["H", 0.3333, 0.5, 0.33], ["H", 0.5, 0.8333, 0.33], ["H", 0.6667, 0.6667, 0.33], ["H", 0.6667, 0.1667, 0.33], ["H", 0.8333, 0.5, 0.33], ["H", 0.0, 0.8333, 0.33], ["H", 1.0, 0.3333, 0.33], ["Ga", 0.0029, 0.5039, 0.0012], ["Ga", 0.1724, 0.8324, 0.9978], ["Ga", 0.9986, 0.9957, 0.9981], ["Ga", 0.1634, 0.3341, 0.9998], ["Ga", 0.33, 0.6611, 0.9998], ["Ga", 0.3307, 0.1716, 0.9987], ["Ga", 0.5065, 0.5023, 0.9978], ["Ga", 0.6666, 0.8371, 0.9981], ["Ga", 0.4997, 0.0066, 0.0028], ["Ga", 0.6591, 0.3279, 1.0], ["Ga", 0.8367, 0.6749, 0.0096], ["Ga", 0.8338, 0.1699, 0.9982], ["N", 0.1691, 0.6668, 0.0138], ["N", 0.3312, 0.0052, 0.013], ["N", 0.1617, 0.1664, 0.0125], ["N", 0.3357, 0.498, 0.0122], ["N", 0.4981, 0.8329, 0.0126], ["N", 0.4967, 0.3341, 0.0135], ["N", 0.668, 0.6743, 0.0138], ["N", 0.8325, 0.0019, 0.0117], ["N", 0.6707, 0.1687, 0.014], ["N", 0.8322, 0.5021, 0.0129], ["N", 0.0088, 0.836, 0.0142], ["N", 0.9981, 0.3347, 0.0133], ["Ga", 0.1676, 0.6675, 0.0535], ["Ga", 0.3323, 0.0012, 0.0531], ["Ga", 0.1662, 0.1668, 0.0527], ["Ga", 0.3335, 0.4994, 0.0527], ["Ga", 0.4997, 0.8328, 0.0531], ["Ga", 0.4987, 0.333, 0.0531], ["Ga", 0.6636, 0.6676, 0.0543], ["Ga", 0.8331, 0.0005, 0.0524], ["Ga", 0.6681, 0.1669, 0.0537], ["Ga", 0.833, 0.4978, 0.0541], ["Ga", 0.0046, 0.837, 0.0543], ["Ga", 0.9997, 0.3326, 0.0533], ["N", 0.0, 0.5, 0.0667], ["N", 0.1667, 0.8333, 0.0667], ["N", 0.0, 0.0, 0.0667], ["N", 0.1667, 0.3333, 0.0667], ["N", 0.3333, 0.6667, 0.0667], ["N", 0.3333, 0.1667, 0.0667], ["N", 0.5, 0.5, 0.0667], ["N", 0.6667, 0.8333, 0.0667], ["N", 0.5, 0.0, 0.0667], ["N", 0.6667, 0.3333, 0.0667], ["N", 0.8333, 0.6667, 0.0667], ["N", 0.8333, 0.1667, 0.0667], ["Ga", 0.0, 0.5, 0.1071], ["Ga", 0.1667, 0.8333, 0.1071], ["Ga", 0.0, 0.0, 0.1071], ["Ga", 0.1667, 0.3333, 0.1071], ["Ga", 0.3333, 0.6667, 0.1071], ["Ga", 0.3333, 0.1667, 0.1071], ["Ga", 0.5, 0.5, 0.1071], ["Ga", 0.6667, 0.8333, 0.1071], ["Ga", 0.5, 0.0, 0.1071], ["Ga", 0.6667, 0.3333, 0.1071], ["Ga", 0.8333, 0.6667, 0.1071], ["Ga", 0.8333, 0.1667, 0.1071], ["N", 0.1667, 0.6667, 0.1203], ["N", 0.3333, 1.0, 0.1203], ["N", 0.1667, 0.1667, 0.1203], ["N", 0.3333, 0.5, 0.1203], ["N", 0.5, 0.8333, 0.1203], ["N", 0.5, 0.3333, 0.1203], ["N", 0.6667, 0.6667, 0.1203], ["N", 0.8333, 1.0, 0.1203], ["N", 0.6667, 0.1667, 0.1203], ["N", 0.8333, 0.5, 0.1203], ["N", 0.0, 0.8333, 0.1203], ["N", 1.0, 0.3333, 0.1203], ["Ga", 0.1667, 0.6667, 0.1606], ["Ga", 0.3333, 1.0, 0.1606], ["Ga", 0.1667, 0.1667, 0.1606], ["Ga", 0.3333, 0.5, 0.1606], ["Ga", 0.5, 0.8333, 0.1606], ["Ga", 0.5, 0.3333, 0.1606], ["Ga", 0.6667, 0.6667, 0.1606], ["Ga", 0.8333, 1.0, 0.1606], ["Ga", 0.6667, 0.1667, 0.1606], ["Ga", 0.8333, 0.5, 0.1606], ["Ga", 0.0, 0.8333, 0.1606], ["Ga", 1.0, 0.3333, 0.1606], ["N", 0.0, 0.5, 0.1738], ["N", 0.1667, 0.8333, 0.1738], ["N", 0.0, 0.0, 0.1738], ["N", 0.1667, 0.3333, 0.1738], ["N", 0.3333, 0.6667, 0.1738], ["N", 0.3333, 0.1667, 0.1738], ["N", 0.5, 0.5, 0.1738], ["N", 0.6667, 0.8333, 0.1738], ["N", 0.5, 0.0, 0.1738], ["N", 0.6667, 0.3333, 0.1738], ["N", 0.8333, 0.6667, 0.1738], ["N", 0.8333, 0.1667, 0.1738], ["Ga", 0.0, 0.5, 0.2141], ["Ga", 0.1667, 0.8333, 0.2141], ["Ga", 0.0, 0.0, 0.2141], ["Ga", 0.1667, 0.3333, 0.2141], ["Ga", 0.3333, 0.6667, 0.2141], ["Ga", 0.3333, 0.1667, 0.2141], ["Ga", 0.5, 0.5, 0.2141], ["Ga", 0.6667, 0.8333, 0.2141], ["Ga", 0.5, 0.0, 0.2141], ["Ga", 0.6667, 0.3333, 0.2141], ["Ga", 0.8333, 0.6667, 0.2141], ["Ga", 0.8333, 0.1667, 0.2141], ["N", 0.1667, 0.6667, 0.2273], ["N", 0.3333, 1.0, 0.2273], ["N", 0.1667, 0.1667, 0.2273], ["N", 0.3333, 0.5, 0.2273], ["N", 0.5, 0.8333, 0.2273], ["N", 0.5, 0.3333, 0.2273], ["N", 0.6667, 0.6667, 0.2273], ["N", 0.8333, 1.0, 0.2273], ["N", 0.6667, 0.1667, 0.2273], ["N", 0.8333, 0.5, 0.2273], ["N", 0.0, 0.8333, 0.2273], ["N", 1.0, 0.3333, 0.2273], ["H", 0.3333, 1.0, 0.2483], ["H", 0.1667, 0.1667, 0.2483], ["H", 0.3333, 0.5, 0.2483], ["H", 0.5, 0.8333, 0.2483], ["H", 0.6667, 0.6667, 0.2483], ["H", 0.6667, 0.1667, 0.2483], ["H", 0.8333, 0.5, 0.2483], ["H", 0.0, 0.8333, 0.2483], ["H", 1.0, 0.3333, 0.2483], ["O", 0.9558, 0.448, 0.6161], ["Ti", 0.7611, 0.6025, 0.7114], ["O", 0.9125, 0.0591, 0.8526], ["O", 0.189, 0.7848, 0.6167], ["O", 0.9309, 0.5599, 0.8736], ["O", 0.7447, 0.1312, 0.8242], ["O", 0.8348, 0.1604, 0.6178], ["Sr", 0.0985, 0.6097, 0.8367], ["O", 0.2015, 0.6592, 0.6813], ["Sr", 0.4604, 0.3396, 0.6429], ["O", 0.2445, 0.0328, 0.6821], ["O", 0.6423, 0.8447, 0.9589], ["Sr", 0.4943, 0.3211, 0.8765], ["O", 0.529, 0.8193, 0.7707], ["O", 0.8518, 0.1868, 0.9592], ["O", 0.0296, 0.4062, 0.749], ["O", 0.4371, 0.4394, 0.7902], ["Sr", 0.7873, 0.5479, 0.948], ["O", 0.0711, 0.1736, 0.6893], ["Sr", 0.0133, 0.8529, 0.7727], ["Ti", 0.8864, 0.3739, 0.8835], ["O", 0.5971, 0.4365, 0.6929], ["Ti", 0.8455, 0.6571, 0.8861], ["Sr", 0.5132, 0.6128, 0.9233], ["O", 0.6572, 0.4973, 0.8374], ["Sr", 0.3047, 0.5823, 0.6364], ["Ti", 0.9766, 0.3611, 0.9414], ["O", 0.2745, 0.0517, 0.7906], ["Ti", 0.4754, 0.8449, 0.9513], ["O", 0.0084, 0.5083, 0.9629], ["O", 0.5688, 0.0964, 0.7768], ["Sr", 0.6432, 0.2777, 0.8125], ["O", 0.078, 0.9026, 0.8315], ["O", 0.3067, 0.1877, 0.9608], ["O", 0.4536, 0.8499, 0.9153], ["O", 0.3569, 0.4688, 0.6752], ["O", 0.6672, 0.3294, 0.619], ["O", 0.6506, 0.1309, 0.6573], ["O", 0.1739, 0.3403, 0.6181], ["O", 0.064, 0.6748, 0.7557], ["Ti", 0.3703, 0.478, 0.8207], ["Ti", 0.5376, 0.9682, 0.7514], ["Sr", 0.3575, 0.9715, 0.6434], ["O", 0.1066, 0.1454, 0.9187], ["Ti", 0.2422, 0.2795, 0.939], ["O", 0.3441, 0.6673, 0.9612], ["Ti", 0.6864, 0.6675, 0.8349], ["O", 0.8456, 0.3925, 0.9213], ["Sr", 0.8418, 0.9504, 0.7098], ["O", 0.0979, 0.0145, 0.7329], ["O", 0.1487, 0.3457, 0.9613], ["O", 0.5295, 0.9833, 0.613], ["O", 0.5156, 0.6603, 0.8319], ["O", 0.8527, 0.6871, 0.6181], ["Sr", 0.5313, 0.9023, 0.8168], ["Sr", 0.696, 0.7097, 0.6476], ["O", 0.0867, 0.4295, 0.9104], ["O", 0.499, 0.537, 0.6175], ["Sr", 0.5965, 0.6523, 0.7633], ["Sr", 0.1222, 0.2742, 0.8771], ["O", 0.1915, 0.819, 0.9614], ["Sr", 0.1664, 0.6753, 0.9215], ["O", 0.7083, 0.8718, 0.6136], ["Ti", 0.7999, 0.2931, 0.6363], ["O", 0.5024, 0.0075, 0.965], ["O", 0.5065, 0.811, 0.6538], ["O", 0.878, 0.4414, 0.7928], ["O", 0.6795, 0.5443, 0.9023], ["Sr", 0.145, 0.8074, 0.7106], ["O", 0.0123, 0.0716, 0.7984], ["Ti", 0.2642, 0.9587, 0.8203], ["O", 0.3518, 0.3818, 0.9106], ["Ti", 0.7651, 0.112, 0.8608], ["O", 0.3245, 0.346, 0.8464], ["O", 0.7979, 0.7923, 0.8072], ["O", 0.8012, 0.4653, 0.7295], ["Ti", 0.9311, 0.492, 0.757], ["O", 0.3685, 0.5439, 0.7311], ["O", 0.342, 0.284, 0.7211], ["Sr", 0.0223, 0.1191, 0.6401], ["O", 0.2553, 0.7969, 0.8741], ["O", 0.4218, 0.0506, 0.8433], ["O", 0.8524, 0.1775, 0.8966], ["O", 0.9751, 0.9442, 0.9627], ["O", 0.9561, 0.7499, 0.9139], ["Sr", 0.2533, 0.2276, 0.7688], ["O", 0.8051, 0.7702, 0.8628], ["Sr", 0.4486, 0.7626, 0.7001], ["Ti", 0.9431, 0.9555, 0.8271], ["O", 0.8836, 0.3747, 0.6692], ["O", 0.3057, 0.1344, 0.6181], ["O", 0.8193, 0.7235, 0.7415], ["Ti", 0.1948, 0.1295, 0.7044], ["O", 0.6578, 0.3225, 0.9637], ["Sr", 0.1677, 0.969, 0.9315], ["O", 0.3664, 0.8722, 0.7342], ["O", 0.4067, 0.0776, 0.9006], ["O", 0.2692, 0.8056, 0.8089], ["O", 0.7097, 0.263, 0.8693], ["O", 0.6661, 0.0209, 0.7235], ["Sr", 0.6302, 0.1722, 0.929], ["O", 0.2182, 0.4896, 0.8099], ["O", 0.5594, 0.5332, 0.9625], ["O", 0.6169, 0.6626, 0.7079], ["O", 0.8879, 0.7046, 0.6864], ["O", 0.9831, 0.3592, 0.8535], ["Sr", 0.6857, 0.2476, 0.701], ["Ti", 0.417, 0.9531, 0.8783], ["Sr", 0.1062, 0.4199, 0.6989], ["O", 0.5937, 0.9622, 0.8676], ["Sr", 0.996, 0.6328, 0.6471], ["O", 0.7927, 0.963, 0.6631], ["Ti", 0.4455, 0.4723, 0.7058], ["Sr", 0.8582, 0.0019, 0.9302], ["Ti", 0.6553, 0.9696, 0.6396], ["Sr", 0.9704, 0.2787, 0.8033], ["Sr", 0.2675, 0.6491, 0.7664]]}, "definitions": "The barrier for holes is the channel's valence edge less the insulator's, and that for electrons is the insulator's conduction edge less the channel's. By our own rule, the glass's valence edge passes over one filled level for every 20 anions, which in oxides usually puts it 0.2 to 0.7 eV under the highest, and with nitrogen can put it further. Its conduction edge passes over up to as many empty levels that are spread over fewer than ten atoms.", "run_times": ["r²SCAN and HSE06 on the channel's crystal (4 atoms): 11 s on 16 vCPUs (Intel Xeon).", "melt, quench and vibrations of the glass with PET-MAD, 6 runs (103 atoms): 1,849 to 2,406 s each on 4 vCPUs (AMD EPYC).", "r²SCAN relaxation of the glass in the DFT code, 6 runs (103 atoms): 170 to 1,278 s each on 16 vCPUs (AMD EPYC, Intel Xeon).", "levels of the glass in the DFT code, once with HSE06 and twice with dielectric-dependent PBE0, 6 runs (103 atoms): 339 to 687 s each on 16 vCPUs (AMD EPYC, Intel Xeon).", "melt and quench of the insulator on the channel with PET-MAD, 10 runs (285 atoms): 785 to 4,150 s each on 16 vCPUs (AMD EPYC, Intel Xeon).", "r²SCAN relaxation of the stack in the DFT code, 10 runs (375 atoms): 524 to 1,068 s each on 16 vCPUs (AMD EPYC, Intel Xeon)."]}